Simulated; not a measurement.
{"formula": "Rb6IBr5", "space_group": "C2/m", "property": "lattice thermal conductivity", "of": {"temperature_K": 600}, "method": {"name": "the phonons' Boltzmann equation with three-phonon, four-phonon and isotope scattering, and wave-like tunnelling between branches, on forces from r²SCAN+rVV10", "program": "The DFT code, phono3py 4.13 and FourPhonon 1.3, with our own scripts for the force constants", "known_error": "In our tests near 300 K, some in PBEsol, crystals that were too anharmonic for this method or had imaginary modes came out at 0.3 to 4 times the measured value."}, "notes": ["I and Br are ordered here on sites with like surroundings, over which a real sample may mix them at random. The conductivity is the ordered model's. Scattering by disorder is left out, so the disordered alloy's may be several times lower, above all where it mixes unlike masses.", "An element's sites are numbered in the order in which the structure lists them.", "Wavevectors q are in the reciprocal axes of the conventional cell. After ≡ comes the shortest equivalent one.", "The values leave out spin–orbit coupling.", "The remaining notes are on the crystal's structure and ground state.", "The gap of a halide in r²SCAN+rVV10 is typically 25 to 35% too narrow, by our tests.", "With spin–orbit coupling a gap in r²SCAN+rVV10 is usually too narrow, so it needn't be nearer the real one than the gap without."], "caution": "Some of these results are doubtful; see the notes after them.", "values": {"conductivity_W_per_m_K": null}, "structure": {"cell": {"a": 8.484, "b": 14.69, "c": 8.481, "beta": 109.51}, "sites": [["Rb", "4i", 0.2596, 0, 0.7449], ["Rb", "8j", 0.2421, 0.3276, 0.7439], ["I", "2a", 0, 0, 0], ["Br", "2d", 0, 0.5, 0.5], ["Br", "4g", 0, 0.3328, 0], ["Br", "4h", 0, 0.1631, 0.5]], "relaxed_in": "r²SCAN+rVV10", "starting_structure": "a calculated one from the Alexandria database"}, "ground_state": {"method": "r²SCAN+rVV10", "program": "dft", "energy_above_hull_meV_per_atom": 7, "magnetic_order": "none"}, "notes_on_the_results": {"notes": ["The conductivity isn't settled, since in displacements as large as thermal motion's at 600 K the cubic forces are 48.7% of the harmonic ones, and we trust force constants of the lattice at rest only up to 30%. The fitted force constants give no imaginary phonon.", "Its phonons' widths are on average 12.4% of their frequencies, where we trust this perturbation theory only up to 8%. Without four-phonon scattering, whose calculated rates are unsure once they are so high, the mean width would be 3.8%. The solution itself came to 0.89 W/(m K), as a mean over directions. That and the figures below may be far off, and count as no values. In our tests, crystals that were too anharmonic mostly came out at 0.4 to 0.9 times their measured conductivities, but CuI at 4 times. The force constants were fitted to the forces in 118 randomly displaced supercells, with Born charges found by perturbation theory with r²SCAN.", "By direction, the solution came to 0.90 W/(m K) along a, 0.88 along b and 0.91 along c, and its principal values are 0.87, 0.88 and 0.92. The lowest lies 33° from the normal to b and c.", "The heat capacity is 0.99 MJ/(m³ K). In displacements as large as classical thermal motion's, the cubic forces are 49% of the harmonic ones. The strongest bonds set that figure, which says little of a loosely held atom. Over all the modes, most of which carry little heat, the phonons' widths are on average 12.4% of their frequencies, and would be 3.8% without four-phonon scattering. Four-phonon collisions make 32% of the scattering of those that carry the heat.", "Half of the heat is carried by phonons below 33 cm⁻¹, and nine tenths below 62, in a spectrum that reaches 126. Half is carried by free paths of over 4.8 nm, in modes that hold 5.7% of the heat capacity. Half is carried by phonons that are faster than 1.5 km/s, and half by those that live longer than 2.9 ps. These medians follow whichever modes still carry the heat, so more scattering can raise them.", "By frequency, in steps of 10 cm⁻¹ from zero, the shares of the heat are 5, 18, 21, 22, 13, 9, 6 and 4%, with 2% above 80. By branch, counted from the lowest at each wavevector, the first 6 carry 22, 18, 12, 6, 6 and 5%, and the other 30 together 30%.", "These are the 8 modes with the largest shares of the heat on this mesh of 810 wavevectors, each with its number of equivalent wavevectors, its frequency, speed and lifetime, and their joint share: branch 1 at q = (1/9, 1/5, 0), ×4, 7 cm⁻¹, 1.3 km/s, 50 ps, 0.8%; branch 3 at q = (0, 0, 1/9), ×2, 11 cm⁻¹, 2.4 km/s, 24 ps, 0.8%; branch 1 at q = (0, 1/5, 0), ×2, 5 cm⁻¹, 1.0 km/s, 130 ps, 0.8%; branch 1 at q = (0, 1/5, 1/9), ×4, 7 cm⁻¹, 1.3 km/s, 47 ps, 0.8%; branch 3 at q = (1/9, 0, 0), ×2, 11 cm⁻¹, 2.4 km/s, 24 ps, 0.8%; branch 1 at q = (1/9, 0, −1/9), ×2, 5 cm⁻¹, 0.99 km/s, 110 ps, 0.6%; branch 2 at q = (1/9, 0, −1/9), ×2, 6 cm⁻¹, 1.0 km/s, 100 ps, 0.6%; branch 2 at q = (0, 1/5, 1/9), ×4, 11 cm⁻¹, 2.7 km/s, 6.7 ps, 0.5%. The modes nearest Γ also stand for the longer waves that the mesh misses, so their shares, and those of the lowest frequencies, depend on the mesh. The four-phonon rates are sampled at random, so the lifetime and share of a mode that is scattered mostly that way can be far off.", "It would be 55% higher without four-phonon scattering, the same with one isotope of each element, and the same by relaxation times, which treat every collision as resisting the flow. Tunnelling between modes gives 30% of it, or 0.26 W/(m K), which is left out of the shares of the heat above. Our own correction for the longest sound waves, which phono3py's mesh samples poorly, gives 3% of the conductivity. In grains of 100 nm, whose walls scatter every phonon, it is 0.83 W/(m K), or 93% as much. That includes 0.26 W/(m K) of tunnelling, which was calculated again with the walls' scattering added to the modes' widths. Of the heat in those grains, tunnelling aside, half is carried below 34 cm⁻¹ and nine tenths below 63, and the lowest three branches carry 49%. With tunnelling, the conductivity within such a grain is 0.85 W/(m K) along a, 0.82 along b and 0.85 along c. Tunnelling isn't calculated again for the mean values without four-phonon scattering and with one isotope of each element, but is held at 0.26 W/(m K).", "By the fitted force constants, the lowest optical mode at Γ is 43 cm⁻¹, with 43% of its kinetic energy on Rb (23% on Rb1 and 20% on Rb2), 32% on I and 25% on Br; and the lowest mode of the waves that double the cell, at the zone-boundary point q = (1, 0, 0) ≡ (0, 1, 0), is 23 cm⁻¹, with 44% of its kinetic energy on Rb (32% on Rb1 and 13% on Rb2), 28% on Br (14% on Br1) and 28% on I. Under 40 cm⁻¹ the fit can be off by tens of cm⁻¹, and can hide a weak instability. A mode can be low because its atoms are heavy, so these shares needn't show which atom is held most loosely.", "At 600 K its phonons are strongly damped. Heat then also shifts their frequencies, which is left out, and can change the value by a third or more. This cell is nearly made up of copies of a smaller one, whose branches it folds together, so tunnelling's share isn't settled. In our test, on structures that a learned potential relaxed and with its forces, practically pure MgO, Si and AlN in cells of 16 to 64 atoms got 11 to 25% less conductivity than in their own cells, and up to 22% of it counted as tunnelling, against under 1%.", "A separate calculation of its harmonic spectrum, by frozen waves, found no imaginary mode at its own wavevectors."]}, "run_times": {"this_property": ["Drawing of randomly displaced supercells: 1 s on 4 vCPUs (AMD EPYC).", "r²SCAN+rVV10 single point, 120 runs: from 8 s (48 atoms, 2 k-points) to 40 s (60 atoms, 4 k-points) on 16 vCPUs (Intel Xeon), summing to 33 min.", "r²SCAN+rVV10 single point, 2 runs (36 atoms, 2 k-points): 16 s each on 4 vCPUs (AMD EPYC).", "r²SCAN DFPT permittivity and Born charges with their ground state (12 atoms, 3×3×3 k-mesh, further k-points of its own for the field's response): 19 s on 16 vCPUs (Intel Xeon).", "phono3py and FourPhonon, phonon Boltzmann transport with three-phonon scattering and randomly sampled four-phonon processes, after a fit of force constants to given forces (12 atoms, 810 three-phonon q-points): 6.6 min on 16 vCPUs (AMD EPYC).", "Together these used 11 vCPU-hours."]}}